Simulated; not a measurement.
{"material": "amorphous Ge₈S₈₃Te₉", "nominal_atomic_percent": {"Ge": 8.0, "S": 83.0, "Te": 9.0}, "how_its_cells_were_made": "A learned potential (a NEP) cooled 6 melts of about 100 atoms (starting temperature 1200 K) at 0.7 K/ps, under 0.3 GPa, and another, PET-MAD, annealed them. VASP, in r²SCAN+rVV10 without spin, then relaxed each glass's atoms and volume at 0 K. The melts were cooled under a load, which was chosen to bring six trial glasses near their measured densities. So fast a quench leaves more disorder than a real glass has, and the composition may really crystallise or unmix.", "cell": "Number 6 of 6. One cell's values scatter about the glass's.", "atoms_in_the_cell": {"Ge": 8, "S": 83, "Te": 9}, "structure": {"method": "A learned potential's quench, last relaxed in r²SCAN+rVV10 by our DFT code.", "cubic_cell_side_angstrom": 14.142, "positions_angstrom": {"Ge": [[9.36, 0.43, 5.68], [11.13, 12.06, 6.76], [4.15, 2.48, 1.37], [3.68, 5.68, 14.0], [8.32, 7.31, 13.76], [5.38, 9.04, 0.49], [0.1, 6.41, 7.55], [6.87, 4.09, 0.04]], "S": [[4.35, 10.91, 13.84], [11.95, 7.37, 9.74], [7.22, 7.91, 9.57], [5.9, 12.98, 3.35], [4.32, 2.29, 7.63], [2.65, 7.44, 11.44], [0.97, 13.93, 7.95], [13.58, 13.41, 12.12], [7.66, 5.4, 6.09], [3.61, 7.7, 0.83], [0.56, 2.55, 0.62], [5.6, 11.7, 10.18], [11.53, 12.57, 8.99], [5.31, 0.7, 4.03], [1.89, 10.79, 2.13], [11.38, 5.52, 4.06], [6.49, 9.31, 2.36], [5.63, 11.02, 6.95], [12.28, 5.84, 8.42], [12.83, 10.29, 2.99], [7.37, 6.99, 4.76], [9.29, 12.35, 5.52], [5.99, 11.99, 13.2], [6.33, 2.7, 1.69], [4.38, 12.48, 6.19], [1.86, 0.75, 9.64], [8.99, 1.46, 3.76], [7.29, 13.34, 1.87], [10.86, 11.81, 0.52], [10.98, 3.09, 0.83], [7.82, 5.75, 1.14], [7.71, 0.67, 7.18], [10.63, 3.1, 10.08], [2.55, 8.29, 7.18], [1.55, 5.17, 8.76], [13.11, 12.16, 5.66], [8.18, 6.25, 10.41], [3.11, 10.14, 3.65], [6.19, 13.69, 0.15], [5.31, 4.78, 12.77], [3.48, 1.35, 13.66], [9.38, 10.1, 8.57], [4.77, 10.48, 8.73], [3.06, 4.42, 1.6], [1.82, 2.44, 13.14], [1.55, 0.83, 6.28], [7.02, 2.68, 9.58], [5.02, 3.36, 9.23], [9.31, 10.94, 12.05], [13.11, 7.0, 11.45], [13.98, 8.83, 11.76], [13.26, 10.22, 5.05], [4.92, 3.26, 5.92], [10.76, 4.4, 5.69], [9.55, 5.65, 6.81], [3.52, 1.17, 3.11], [11.43, 0.96, 6.36], [0.34, 2.46, 6.05], [11.18, 4.51, 13.58], [4.28, 7.0, 10.35], [2.05, 5.73, 12.43], [12.49, 0.42, 13.51], [11.94, 0.34, 9.42], [2.92, 13.55, 10.7], [9.29, 1.86, 0.15], [9.49, 6.86, 11.86], [10.63, 0.58, 2.88], [6.62, 8.44, 12.89], [0.76, 8.47, 8.17], [0.26, 6.22, 5.32], [9.88, 12.65, 13.05], [11.12, 10.27, 11.41], [12.54, 7.02, 4.8], [7.95, 2.68, 7.81], [4.05, 6.27, 4.0], [9.76, 8.35, 0.98], [8.33, 2.94, 12.89], [10.19, 1.14, 10.34], [4.92, 13.6, 9.95], [8.09, 8.59, 7.87], [11.04, 9.85, 7.36], [0.33, 9.41, 2.14], [13.79, 0.71, 0.89]], "Te": [[2.34, 11.38, 5.6], [12.4, 3.69, 11.62], [0.46, 11.69, 13.34], [3.61, 6.17, 8.02], [12.42, 9.85, 13.45], [8.59, 10.43, 1.5], [5.24, 7.85, 5.4], [12.6, 1.6, 4.29], [2.91, 4.54, 5.22]]}}, "density": {"method": "The volume that VASP's r²SCAN+rVV10 gave after the learned potential's quench.", "known_error": "It was about 4% under the measured density in 32 chalcogenide glasses and films.", "g_per_cm3": 2.58}, "thermal_conductivity": {"method": "Calculated by the harmonic theory of Allen and Feldman, in r²SCAN+rVV10 without spin, by our plane-wave PAW DFT code. That relaxed the cell's atoms again at its volume, to 0.003 eV/Å, and found its force constants by perturbation theory, at 300 eV and Γ. They were interpolated to 4×4×4 wavevectors, with the long-ranged forces of the Born charges. A mode's diffusivity sums its couplings to the others by the heat flux, and we gave that sum's delta function a Gaussian's standard deviation of 0.59 meV, which is four spacings of the lower half of the modes. The modes have Bose–Einstein statistics, and the structure is frozen at every temperature. Anharmonicity, the long free paths of sound waves, any electrons' heat and a film's interfaces are left out.", "known_error": "It usually reads low, and it failed its check on changes. For about 35 chalcogenide glasses and films at room temperature, it gave a median of about 0.75 of the measured value, and 0.6 to 1.15 for eight in ten. Most bulk selenides read about 0.7, as did Ge₂Sb₂Te₅, the best-measured film, while one laboratory's films and two Te-rich glasses mostly read high. It followed the changes among bulk Ge–Ga–Se glasses, but among like tellurides it did worse than assuming none. Other temperatures are unchecked, and many such glasses soften or crystallise below 600 K.", "cautions": ["Some of these results are doubtful; see the notes after them."], "at_300_k_w_per_m_k": 0.154, "along_x_y_and_z_at_300_k_w_per_m_k": [0.173, 0.158, 0.13], "by_temperature_w_per_m_k": {"100 K": 0.137, "150 K": 0.146, "200 K": 0.15, "250 K": 0.153, "300 K": 0.154, "400 K": 0.155, "500 K": 0.156, "600 K": 0.156}, "notes_on_the_results": {"cautions": ["In this cell, some interpolated modes away from Γ are imaginary, and are left out."]}}, "dielectric_response": {"method": "Perturbation theory in r²SCAN+rVV10 by our DFT code, on one shifted k-point, with the ions' part from the harmonic modes at Γ. One soft mode can dominate that part in a cell.", "known_error": "These weren't checked against measurements, and defect levels in a quenched cell's gap can inflate them. In 99 chalcogenide cells the electronic constant was a median 6% above that of a method in VASP, and the static one 9%.", "electronic_dielectric_constant": 5.45, "static_dielectric_constant": 7.86, "mean_born_charges_e": {"Ge": 2.56, "S": -0.38, "Te": 1.2}}, "run_times": ["r²SCAN+rVV10 relaxation, perturbation theory with a field and Allen–Feldman sums in our DFT code (100 atoms): 673 s on 16 vCPUs (AMD EPYC)."]}